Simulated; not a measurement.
{"formula": "AuIr5S8", "space_group": "F-43m", "property": "optical response and colour of a metal", "method": {"name": "r²SCAN", "program": "dft", "known_error": "In our tests on 21 metals, its reflectance near 633 nm missed the measured one by 4 percentage points in the median, but by 19 to 28 in copper, TiN and AuAl₂, and in an earlier test by 38 in VN."}, "notes": ["The spectrum is that of independent particles, without local fields or spin–orbit coupling. The free electrons' damping isn't calculated, but taken as 0.1 eV. The transitions between bands are smeared by 0.1 eV, and their lifetimes, which would smooth peaks and dips, are left out.", "A reflectance is a flat surface's at normal incidence, and the colour is that of its mirror reflection in daylight. They and ε are means over polarisations. The film is free-standing and has that mean ε, and the sunlight is AM1.5G. The sphere is far smaller than the wavelength, and a value for a range is a mean over photon energy.", "These are the figures of the magnetic order that is given, and can change much with that order. The plasma energy and colour can be far off if the moments are false.", "The lowest plasmon is taken as the first energy at which ε₁ rises through zero with an ε₂ under 2, or under 5 if that zero is sharp. The strongest peak of energy loss can lie far higher. Over 8 eV ε₁ often grazes zero, so the plasmon can be many eV wide, and another zero could have counted. Its energy hasn't been tested against measurement.", "The remaining notes are on the crystal's structure and ground state.", "The magnetic orders were compared without spin–orbit coupling, which is strong on Ir, and can change which is lowest.", "r²SCAN can give a metal moments that are too large, or that the real one lacks, and can choose the wrong order."], "caution": "The crystal's structure or ground state is in some doubt; see the notes after the results.", "values": {"unscreened_plasma_energy_of_free_electrons_eV": 1.34, "lowest_plasmon_eV": 22.95, "interband_onset_eV": null, "reflectance_percent": {"450 nm": 39, "550 nm": 37, "633 nm": 39, "650 nm": 38}, "permittivity_at_633_nm": {"ε1": 11, "ε2": 11}, "interband_ε2": {"0.5 eV": 24, "0.75 eV": 37, "1 eV": 24, "1.25 eV": 10, "1.5 eV": 6.6, "2 eV": 11, "3 eV": 13, "5 eV": 8.6}, "colour_CIELAB": {"L*": 68, "a*": 1, "b*": -2, "C*": 2}, "sunlight_absorbed_by_an_opaque_piece_percent": 59, "daylight_through_a_10_nm_film_percent": 37, "absorption_of_a_small_sphere_in_water_um2_per_um3": {"400 to 700 nm": 10, "700 to 1350 nm": 7.6}, "mean_interband_ε2_from_800_to_2500_nm": 21}, "structure": {"cell": {"a": 9.966}, "sites": [["Au", "4a", 0, 0, 0], ["Ir", "4c", 0.25, 0.25, 0.25], ["Ir", "16e", 0.6259, 0.6259, 0.6259], ["S", "16e", 0.3852, 0.3852, 0.3852], ["S", "16e", 0.8602, 0.8602, 0.8602]], "relaxed_in": "r²SCAN", "starting_structure": "a guess, made by putting other elements into a known structure and scaling its cell"}, "ground_state": {"method": "r²SCAN", "program": "dft", "energy_above_hull_meV_per_atom": 135, "magnetic_order": "ferromagnetic", "kind_of_order_is_decided_in_this_method": false}, "notes_on_the_results": {"notes": ["The mean ε₁ first rises through zero at 0.27 eV, but with an ε₂ of 43 that is too damped to count as a plasmon. The lowest zero that is sharp, or has little loss, is the plasmon at 22.95 eV.", "Up to 8 eV, the mean ε₂ of the transitions between bands has local peaks of 39 at 0.7 eV, 13 at 3.1 eV, 10 at 5.2 eV and 9.1 at 7.3 eV. It is already over 1 at 0.3 eV, the lowest energy that is looked at, so no onset is given. A clear window, in which it stays under 1 just above the plasmon, is looked for only where the plasmon lies under 5 eV.", "Between 0.5 and 5 eV, a small sphere of it in water absorbs with its most prominent peak at 3.68 eV, where its cross-section for each volume is 34 μm² per μm³ and ε is 1.9 + 7.8i. The sphere's plasmon needs ε₁ near −3.5 and a small ε₂.", "The remaining notes are on the crystal's structure and ground state.", "The magnetic order is undecided, since the lowest states are too close to rank with confidence.", "The Ir ions lie on a symmetry axis and, by a rough count from the net moment, may have their d level partly filled. Uniform strains that split it led to no clearly lower state, but no run started from a Jahn–Teller distortion that alternates from ion to ion. So r²SCAN could have missed a gap that needs such a distortion, or an order of the orbitals or charges."]}, "run_times": {"this_property": ["r²SCAN single point with independent-particle optics (14 atoms, 7×7×7 k-mesh, 98 empty bands, spin-polarised): 42 min on 4 vCPUs (AMD EPYC)."]}}